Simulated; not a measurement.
{"formula": "Tl5SbS6", "space_group": "C2/m", "property": "orbital make-up of the electronic states", "method": {"name": "r²SCAN+rVV10, with Löwdin's projections of the states", "program": "our DFT code", "known_error": "In our tests on 61 crystals, our DFT code and VASP agreed within 0.05 eV on a centre and 1 point on a share nine times in ten, but another choice of orbitals often changes a share by 10 to 60% of itself, and typically moves a centre by 0.1 eV, or by 0.3 for an early metal's d and 0.7 for a metal's p."}, "notes": ["Our DFT code projects the states on free atoms' orbitals, made orthogonal by Löwdin's method, and our own script averages over energy, so counts and shares are approximate.", "A shell's centre is the mean energy of the middle 80% of its filled states, over all its element's atoms, and its marks are the means around their 10% and 90% points. Its count includes its share of the bonds, so a formally empty shell has one too.", "Energies are from the valence-band top, and states are counted down to −17 eV. A shell may have gaps between its marks, so its centre is a mean and needn't be a level. Weight in a distant band can pull a mark far out, and the centre too.", "The shares of the highest filled and the lowest empty state are means over any states that are degenerate with them. Those within 0.3 eV can differ, since a flatter band nearby can outweigh that state.", "The rest of the states lies in shells that aren't named, such as most elements' outer s, or in no orbital, as between the atoms.", "These states are calculated without spin–orbit coupling, which would split Sb 5p and Tl 6p."], "caution": "The crystal's structure or ground state is in some doubt; see the notes after the results.", "values": {"filled_shells": {"Tl 6s": {"electrons_per_atom": 1.6, "centre_eV": -5.36, "lower_mark_eV": -8.1, "upper_mark_eV": -1.4}, "Tl 6p": {"electrons_per_atom": 1.2, "centre_eV": null, "lower_mark_eV": null, "upper_mark_eV": -1.8}, "Sb 5s": {"electrons_per_atom": 1.9, "centre_eV": -8.06, "lower_mark_eV": -12.8, "upper_mark_eV": -0.6}, "Sb 5p": {"electrons_per_atom": 2.3, "centre_eV": null, "lower_mark_eV": null, "upper_mark_eV": -2.5}, "S 3p": {"electrons_per_atom": 4.6, "centre_eV": -2.91, "lower_mark_eV": -6.2, "upper_mark_eV": -1.0}}, "shares_within_0.3_eV_of_the_valence_band_top_percent": {"S 3p": 65, "Sb 5s": 13, "Tl 6s": 12, "Tl 6p": 6, "Sb 5p": 1, "the rest": 3}, "shares_within_0.3_eV_of_the_conduction_band_bottom_percent": {"S 3p": 42, "Tl 6s": 34, "Tl 6p": 17, "Sb 5p": 1, "Sb 5s": 1, "the rest": 5}, "shares_of_the_highest_filled_state_percent": {"S 3p": 68, "Sb 5s": 13, "Tl 6s": 12, "Tl 6p": 3, "the rest": 3}, "shares_of_the_lowest_empty_state_percent": {"Tl 6s": 37, "S 3p": 35, "Tl 6p": 19, "Sb 5p": 4, "the rest": 5}}, "structure": {"cell": {"a": 6.88, "b": 11.911, "c": 7.667, "beta": 107.52}, "sites": [["Tl", "2a", 0, 0, 0], ["Tl", "4g", 0, 0.3342, 0], ["Tl", "4h", 0, 0.1667, 0.5], ["Sb", "2d", 0, 0.5, 0.5], ["S", "4i", 0.2341, 0, 0.7072], ["S", "8j", 0.2367, 0.3323, 0.7087]], "relaxed_in": "r²SCAN+rVV10", "starting_structure": "a calculated one from the Alexandria database"}, "ground_state": {"method": "r²SCAN+rVV10", "program": "our DFT code", "energy_above_hull_meV_per_atom": 32, "magnetic_order": "none"}, "notes_on_the_results": {"notes": ["Part of Tl 6p lies far down, among the s bands, which pull its lower mark down to −13.5 eV, and can pull its centre too, which comes out at −5.86 eV, so neither is given as a value.", "Part of Sb 5p lies far down, among the s bands, which pull its lower mark down to −12.1 eV, and can pull its centre too, which comes out at −4.78 eV, so neither is given as a value.", "The remaining notes are on the crystal's structure and ground state.", "In r²SCAN+rVV10, a gap as narrow as this crystal's is often half the real one, or less."]}, "run_times": {"this_property": ["Our DFT code, r²SCAN+rVV10 single point with density of states (12 atoms, 100 k-points, 800-point k-mesh for the density of states): 47 s on 16 vCPUs (Intel Xeon)."]}}